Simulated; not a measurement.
{"formula": "Ho2FeC4", "space_group": "Ibam", "property": "surface energy and work function", "of": {"face": "(0 1 0)", "termination": "Ho, with C at 0.15 Å beneath it as cut"}, "method": {"name": "r²SCAN on a slab", "program": "our DFT code", "known_error": "In our r²SCAN tests on four faces of Fe and Ni, work functions were 0.25 to 1.0 eV too low, and Fe's mean surface energy matched measurement; other magnets' are untested."}, "notes": ["The slab was started in the crystal's magnetic order, and no other was tried at the face.", "The surface stress is rough: in our test on one face of a metal, it went from 0.8 to 1.9 N/m with the mesh and the thickness.", "The moments are sizes, for each element's outermost atoms, however deep those lie. Each is within a sphere whose radius is about 0.4 of its atom's shortest bond, so a change in that bond at the face changes the value by that alone.", "The cut breaks 21.6 Ho–C (2.55 to 2.65 Å) and 10.8 Ho–Ho (3.49 Å) bonds per nm², for the two new faces together.", "The slab is bare and stoichiometric. A learned potential (PET-OMat) chose its cut and starting positions, from which r²SCAN relaxed it. A reconstruction may have been missed, and no other thickness was tried.", "The remaining notes are on the crystal's structure and ground state.", "Ho is calculated as trivalent, with its 4f electrons held in the core, so their moment and levels are left out. Its PAW file is pslibrary's, regenerated with an added f projector that was set by agreement with VASP."], "caution": "The crystal's structure or ground state is in some doubt; see the notes after the results.", "structure": {"cell": {"a": 7.434, "b": 9.533, "c": 4.981}, "sites": [["Ho", "8j", 0.157, 0.3557, 0], ["Fe", "4a", 0, 0, 0.25], ["C", "8j", 0.1619, 0.6289, 0], ["C", "8j", 0.166, 0.0779, 0]], "relaxed_in": "r²SCAN", "starting_structure": "a calculated one from the Materials Project", "slab": {"atoms": 84, "thickness_A": 14.3, "surface_cell": {"a": 4.98, "b": 14.87, "gamma": 90.0}}}, "values": {"surface_energy_J_per_m2": 1.01, "work_function_eV": 2.37, "tensile_surface_stress_averaged_over_directions_N_per_m": 2.2, "outer_atoms_move_out_from_slab_middle_A": {"Ho": -0.12}, "moment_within_spheres_of_topmost_atoms_μB": {"Fe": 0.61}, "their_moment_within_spheres_in_the_crystal_μB": {"Fe": 0.53}}, "ground_state": {"method": "r²SCAN", "program": "our DFT code", "energy_above_hull_meV_per_atom": 0, "magnetic_order_without_4f_moments": "antiferromagnetic"}, "notes_on_the_results": {"notes": ["The remaining notes are on the crystal's structure and ground state.", "DFT often gives a metal weak moments, outside its 4f shells, that the real one lacks, so this one's may not be real."]}, "run_times": {"this_property": ["The learned potential PET-OMat, first guess at the structure, which DFT may not use (28 atoms): 9 s on 4 vCPUs (AMD EPYC).", "The learned potential PET-OMat, screening and relaxations of candidate slabs, 4 runs: from 2.2 min (at most 96 atoms, 1 face) to 6.7 min (at most 96 atoms, 8 faces) on 16 vCPUs (AMD EPYC), summing to 17 min.", "Our DFT code, r²SCAN relaxation in a fixed cell, 4 runs (spin-polarised, cell with vacuum): from 1.7 min (84 atoms, 24 k-points, 6 steps) to 9.4 min (84 atoms, 18 k-points, 9 steps) on 16 vCPUs, summing to 15 min.", "Our DFT code, r²SCAN single point, 6 runs (spin-polarised): from 94 s (28 atoms, 726 k-points) to 9.3 min (84 atoms, 45 k-points, cell with vacuum) on 16 vCPUs, summing to 22 min.", "Our DFT code, r²SCAN single point with band energies (28 atoms, 121 k-points, bands at 26 k-points, spin-polarised, cell with vacuum): 2.2 min on 16 vCPUs (AMD EPYC).", "Together these used 15 vCPU-hours.", "These runs were for 3 cuts of its faces together."]}}